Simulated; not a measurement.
{"formula": "SrAg2MgF6", "space_group": "P2_1/c", "property": "relaxed structure and formation energy", "method": {"name": "r²SCAN", "program": "dft", "known_error": "On oxides and halides in our tests, it missed measured formation enthalpies by 0.07 eV per atom and volumes by 1% on average. Its competing phases and elements may have used any of our builds. Put on one zero, their energies agreed within 0.13 meV per atom in nine of ten, but about one magnetic run in fifty ended in another state."}, "notes": ["A learned potential took the relaxation's first steps, and DFT finished it. No distortion of lower symmetry was looked for, except any that an order of spins or orbitals brings, so the crystal may be unstable against one.", "The hull is built from a list of measured and predicted phases of these elements, in the same method. Most of those were relaxed by a learned potential and then loosely by DFT, which in a few left the potential's cell as it was.", "In our tests the cohesive energies of 22 transition metals missed by 0.4 eV per atom on average, and a compound carries its elements' errors in proportion.", "A label such as F1 counts that element's sites, in the structure's order.", "Our list of phases has no other structure of this formula, so none was compared.", "r²SCAN puts Cu's and Ag's filled d levels too high, so such a compound's gap is typically 1 to 2 eV too narrow, and can close."], "values": {"formation_energy_eV_per_atom": -2.826, "energy_above_hull_meV_per_atom": 65, "cohesive_energy_eV_per_atom": 4.28, "band_gap_eV": 2.68, "gap_is_direct": false, "least_direct_gap_eV": 2.78, "density_g_per_cm3": 5.12, "volume_Å3_per_atom": 14.32, "magnetic_order": "none", "dimensions_of_bonding": 3, "is_polar": false, "nearest_neighbours_Å": {"Mg–F": 1.97, "Sr–F": 2.38, "Ag–F": 2.4}, "neighbours": {"Ag": "6 F at 2.40 to 2.70 Å [distorted AgF₆ trigonal prism; 2 more F at 3.03 to 3.05 Å]", "Sr": "6 F (2 at 2.38 and 4 at 2.42 Å) [SrF₆ octahedron, angles 85 to 95°]", "Mg": "6 F (2 at 1.97, 2 at 2.00 and 2 at 2.01 Å) [MgF₆ octahedron]", "F1": "1 Mg at 2.01 Å, 2 Ag at 2.42 and 2.46 Å and 1 Sr at 2.42 Å", "F2": "1 Mg at 1.97 Å, 1 Sr at 2.38 Å and 2 Ag at 2.40 and 2.70 Å", "F3": "1 Mg at 2.00 Å, 2 Ag at 2.40 and 2.67 Å and 1 Sr at 2.42 Å"}, "shortest_distances_of_other_pairs_Å": {"Ag–Mg": 3.37, "Ag–Sr": 3.38}, "lowest_mixture_of_other_formulas": [{"formula": "AgMgF3", "space_group": "R-3c", "share_of_atoms": 0.5, "formation_energy_eV_per_atom": -2.775, "structure_is_from": "the Materials Project"}, {"formula": "SrF2", "space_group": "Fm-3m", "share_of_atoms": 0.3, "formation_energy_eV_per_atom": -4.24, "structure_is_from": "the Materials Project"}, {"formula": "AgF", "space_group": "P6_3/mmc", "share_of_atoms": 0.2, "formation_energy_eV_per_atom": -1.159, "structure_is_from": "our own calculations"}], "energy_above_that_mixture_meV_per_atom": 65}, "structure": {"cell": {"a": 5.778, "b": 5.971, "c": 10.028, "beta": 124.09}, "sites": [["Ag", "4e", 0.2703, 0.0556, 0.7509], ["Sr", "2a", 0, 0, 0], ["Mg", "2d", 0.5, 0, 0.5], ["F", "4e", 0.1578, 0.0559, 0.2779], ["F", "4e", 0.2839, 0.6774, 0.0599], ["F", "4e", 0.4027, 0.2238, 0.0712]], "relaxed_in": "r²SCAN", "before_relaxation": {"source": "a calculated one from the Alexandria database", "space_group": "P2_1/c", "cell": {"a": 5.867, "b": 6.067, "c": 10.226, "beta": 124.09}, "sites": [["Ag", "4e", 0.2676, 0.0545, 0.7496], ["Sr", "2a", 0, 0, 0], ["Mg", "2d", 0.5, 0, 0.5], ["F", "4e", 0.1564, 0.0565, 0.2766], ["F", "4e", 0.285, 0.6809, 0.0587], ["F", "4e", 0.3988, 0.2263, 0.0714]]}}, "notes_on_the_results": {"notes": ["Through its 6 F, Ag shares edges with 2 Ag, 2 Sr and 2 Mg, and corners with 2 Ag (Ag–F–Ag 124°), 2 Sr and 2 Mg. Through its 6 F, Sr shares edges with 4 Ag, and corners with 4 Ag and 6 Mg. Through its 6 F, Mg shares edges with 4 Ag, and corners with 4 Ag and 6 Sr.", "The formation energy is relative to fcc Ag, fcc Sr (ferromagnetic in r²SCAN, unlike the real metal; the moments lower that metal by about 8 meV per Sr atom), hcp Mg and F₂ molecules.", "The AgF in the mixture lies 20 meV per atom below a measured form, which is in space group Fm-3m (COD 9008598).", "No moments survive from a start with parallel spins.", "The band gap is indirect, from the zone-boundary point k = (0.5, 0, 0) to Γ. The least direct gap lies at Γ. Here k is in the reciprocal axes of the conventional cell."]}, "run_times": {"relaxation_and_ground_state": ["The learned potential PET-MAD, first guess at the structure, which DFT may not use (20 atoms): 9 s on 4 vCPUs (Intel Xeon).", "r²SCAN single point (20 atoms, 36 k-points, spin-polarised): 22 s on 4 vCPUs (AMD EPYC).", "r²SCAN single point (20 atoms, 140 k-points): 16 s on 16 vCPUs (AMD EPYC).", "r²SCAN relaxation (20 atoms, 36 k-points, 5 steps): 8 s on 16 vCPUs (AMD EPYC).", "r²SCAN single point with band energies (20 atoms, 36 k-points, bands at 97 k-points): 14 s on 16 vCPUs (AMD EPYC).", "r²SCAN single point with band energies (20 atoms, 36 k-points, bands at 20 k-points): 17 s on 4 vCPUs (AMD EPYC).", "Together these used 13 vCPU-minutes."]}}